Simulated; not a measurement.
{"formula": "C12H16O4", "space_group": "P-1", "property": "electric field gradients and quadrupole couplings", "method": {"name": "r²SCAN+rVV10", "program": "dft", "known_error": "In our tests on 74 crystals, 83 quadrupole couplings of various elements lay typically 10% from the measured ones, and within 25% four times in five, though small ones can be far off."}, "notes": ["The gradients are for atoms at rest. Vzz is the tensor's principal value of largest size. A coupling is the size of eQVzz/h, for the isotope's tabulated quadrupole moment Q (Stone, IAEA, INDC(NDS)-0833, 2021). A site's number counts its element's sites in the structure's order.", "Our tests had no ²H. Where water or a CH₃, NH₃ or NH₄ group turns, a measured coupling is an average, and can be far smaller.", "The remaining notes are on the crystal's structure and ground state.", "In a crystal of molecules, the gap in r²SCAN+rVV10 was typically 35 to 45% narrower than by G₀W₀ in our tests."], "caution": "Some of these results are doubtful; see the notes after them.", "structure": {"cell": {"a": 6.317, "b": 6.485, "c": 7.579, "alpha": 70.6, "beta": 76.05, "gamma": 67.42}, "sites": [["C", "2i", 0.0562, 0.2714, 0.3885], ["C", "2i", 0.1012, 0.218, 0.5824], ["C", "2i", 0.2523, 0.6151, 0.7939], ["C", "2i", 0.2993, 0.2176, 0.6163], ["C", "2i", 0.3579, 0.1876, 0.8035], ["C", "2i", 0.4397, 0.3812, 0.806], ["H", "2i", 0.0386, 0.8038, 0.3052], ["H", "2i", 0.1095, 0.606, 0.9068], ["H", "2i", 0.213, 0.1724, 0.9146], ["H", "2i", 0.3235, 0.7421, 0.7986], ["H", "2i", 0.4306, 0.2436, 0.4966], ["H", "2i", 0.4204, 0.6021, 0.3093], ["H", "2i", 0.5024, 0.0246, 0.8343], ["H", "2i", 0.5101, 0.3325, 0.9379], ["O", "2i", 0.1663, 0.7014, 0.6135], ["O", "2i", 0.1942, 0.2967, 0.2467]], "relaxed_in": "r²SCAN+rVV10", "starting_structure": "a measured one from the Crystallography Open Database"}, "values": {"sites": {"C1": {"Vzz_1e21_V_per_m2": -3.61, "asymmetry": 0.85}, "C2": {"Vzz_1e21_V_per_m2": -1.69, "asymmetry": 0.83}, "C3": {"Vzz_1e21_V_per_m2": 4.92, "asymmetry": 0.2}, "C4": {"Vzz_1e21_V_per_m2": 4.37, "asymmetry": 0.25}, "C5": {"Vzz_1e21_V_per_m2": -0.74, "asymmetry": 0.56}, "C6": {"Vzz_1e21_V_per_m2": 0.85, "asymmetry": 0.97}, "H1": {"Vzz_1e21_V_per_m2": 2.88, "asymmetry": 0.08, "isotope": "2H", "quadrupole_coupling_size_MHz": 0.199, "highest_NQR_line_MHz": 0.153}, "H2": {"Vzz_1e21_V_per_m2": 2.7, "asymmetry": 0.04, "isotope": "2H", "quadrupole_coupling_size_MHz": 0.187, "highest_NQR_line_MHz": 0.142}, "H3": {"Vzz_1e21_V_per_m2": 2.73, "asymmetry": 0.02, "isotope": "2H", "quadrupole_coupling_size_MHz": 0.188, "highest_NQR_line_MHz": 0.142}, "H4": {"Vzz_1e21_V_per_m2": 2.7, "asymmetry": 0.08, "isotope": "2H", "quadrupole_coupling_size_MHz": 0.186, "highest_NQR_line_MHz": 0.143}, "H5": {"Vzz_1e21_V_per_m2": 2.8, "asymmetry": 0.02, "isotope": "2H", "quadrupole_coupling_size_MHz": 0.194, "highest_NQR_line_MHz": 0.146}, "H6": {"Vzz_1e21_V_per_m2": 2.71, "asymmetry": 0.03, "isotope": "2H", "quadrupole_coupling_size_MHz": 0.187, "highest_NQR_line_MHz": 0.142}, "H7": {"Vzz_1e21_V_per_m2": 2.63, "asymmetry": 0.01, "isotope": "2H", "quadrupole_coupling_size_MHz": 0.181, "highest_NQR_line_MHz": 0.136}, "H8": {"Vzz_1e21_V_per_m2": 2.78, "asymmetry": 0.05, "isotope": "2H", "quadrupole_coupling_size_MHz": 0.192, "highest_NQR_line_MHz": 0.146}, "O1": {"Vzz_1e21_V_per_m2": 15.4, "asymmetry": 0.38, "Vzz_axis": "at 32° to its shortest bond (to C)", "isotope": "17O", "quadrupole_coupling_size_MHz": 9.53, "highest_NQR_line_MHz": 2.78}, "O2": {"Vzz_1e21_V_per_m2": -13.9, "asymmetry": 0.15, "Vzz_axis": "at 89° to its shortest bond (to C)", "isotope": "17O", "quadrupole_coupling_size_MHz": 8.57, "highest_NQR_line_MHz": 2.56}}}, "ground_state": {"method": "r²SCAN+rVV10", "program": "dft", "energy_above_hull_meV_per_atom": 183, "magnetic_order": "none"}, "notes_on_the_results": {"notes": ["By Löwdin's projections, O1's p orbital along the axis of Vzz holds 1.28 electrons, and the two across it 1.71 each on average; O2's p orbital along the axis of Vzz holds 1.81 electrons, and the two across it 1.49 each on average. These counts move charge from anions to cations, so they compare only between sites with like neighbours, and to about 0.03 electron. In our tests such counts followed large changes of a gradient, but not always those of about 10%.", "Where the asymmetry is near 1, Vzz's sign and axis say little.", "The remaining notes are on the crystal's structure and ground state.", "Its volume ends 8% smaller than in the measured structure from which it began. The calculation leaves out thermal and zero-point expansion.", "Another structure of this formula, a measured one (COD 2022053) in space group C2/m, made of separate C₆H₈O₂ molecules, lies 50 meV per atom below the crystal."]}, "run_times": {"this_property": ["r²SCAN+rVV10 single point with electric field gradients (32 atoms, 168 k-points): 11 s on 16 vCPUs (AMD EPYC).", "r²SCAN+rVV10 single point (32 atoms, 168 k-points): 23 s on 16 vCPUs (AMD EPYC).", "Together these used 9.1 vCPU-minutes."]}}